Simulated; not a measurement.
{"material": "amorphous SiO₂/largely crystalline HfO₂ with an oxide layer of 75% Mo and 25% P", "family": "dipole layers between amorphous silica and largely crystalline hafnia", "design": {"dopant": "Mo", "codopant": "P", "share": 25}, "added_cations_1e14_per_cm2": {"Mo": 5.44, "P": 1.81}, "method": "Learned potentials made this structure. NEP89 quenched the two films, and PET-MAD relaxed them, and then, with every mass set to 25 u, melted the middle of the stack at 5000 K, held it at 3200 K for 4.5 ps, cooled it to 1400 K in 9 ps and then to 100 K, and relaxed it. r²SCAN at 500 eV (PAW, Γ point, dipole correction) then relaxed it for up to 12 steps, towards 0.12 eV/Å. Atoms tagged 0 stayed where the potentials put them, and those tagged 2 moved as one body. The undoped stacks' and crystalline oxides' values were calculated beforehand in the DFT code, with the same PAW files. A threshold shift is the vacuum step of a blank, which is the same stack with a layer of HfO₂, less this stack's. In trials with P alone, no chain of bonds joined the silica to the hafnia in 3 of 16 cells. The shift of such a cell is that of two separate faces with the oxide between them, and not of a bonded gate stack.", "check_against_measurements": "This method missed its check: for six elements, differences between mean shifts were 0.32 V off, where 0.25 was allowed and predicting no change gives 0.44. That supports a large change's direction, and not its size. The other quantities are unchecked. No measured shift was compared for Mo. No measured shift was compared for P.", "limits": "There is no silicon channel, gate metal or fixed charge, and the layer was put at the interface by hand. The potentials have no explicit long-range electrostatics. PET-MAD's energies favour large dipoles more than r²SCAN's do, so it probably exaggerates differences between layers. The slab's free faces can set its gap. The melt's height is fixed by an assumed volume for each oxide, which the added thickness mostly repeats.", "note": "This is one small glass. Its step scatters from glass to glass by 0.6 to 1.2 V, depending on the layer, so only the mean of many is a prediction. A state's shares are as the DFT code divides it among the atoms, and another division would give other shares.", "zero_of_the_shifts": "The blank only adds HfO₂ to HfO₂, which should shift nothing, yet its vacuum step lies 0.26 ± 0.05 V from that of the stack with no layer, for an unknown cause. So the zero of these shifts is unsure by about that much, and those from the blank were mostly more negative than the measured ones. This layer's mean shift is negative from the blank and positive from the stack with no layer, so the calculation doesn't show which way it moves a threshold.", "r2SCAN": {"vacuum_step_hafnia_less_silica_eV": -0.779, "slab_gap_eV": 1.708, "highest_filled_state_shares": {"Si": 0.0, "O": 0.95, "Hf": 0.05, "Mo": 0.0, "P": 0.0}, "lowest_empty_state_shares": {"Si": 0.0, "O": 0.39, "Hf": 0.02, "Mo": 0.58, "P": 0.0}, "threshold_shift_V": -1.133, "largest_force_left_eV_per_angstrom": 0.108, "dopants": {"Mo": {"effective_coordination_number": 4.12, "oxygen_bond_angstrom": 1.791, "share_of_its_oxygens_on_Si": 0.08, "share_of_its_oxygens_on_Hf": 0.69}, "P": {"effective_coordination_number": 3.96, "oxygen_bond_angstrom": 1.542, "share_of_its_oxygens_on_Si": 0.0, "share_of_its_oxygens_on_Hf": 0.88}}, "Si_O_Si_bridges": 45, "oxygens_on_one_Si": 6, "O_O_bonds": 0}, "structure_from_the_learned_potentials": {"cell_angstrom": [10.5, 10.5, 31.0], "elements": "Si Si O O O O Si Si O Si Si Si O O Si O O O O O Si Si Si O Si Si O O Si Si O Si O O O O O Si Si O O O O O O O O O O O Si O Si O O O Si O O O Si O O O O O O O O Si Si O O O O O O O O Hf Hf O Hf Hf O O Hf O O Hf Hf O O O Hf O O O O O O O Hf O O Hf Hf Hf Hf O O Hf Hf O O O Hf Hf O O O O O O Hf O O Hf Hf O O O O Hf O O Hf O O O Hf O Hf O O O O O O O O O O O O O Mo O O O O P Mo O P Mo O O O O Mo Mo O Mo O", "tags": "0101000101110111110101010110000011101111000110111011010110100001100110101222221122222221122112121212111111122221122122211121221212122111112211111111111111111111111111111111111", "positions_angstrom": [[0.085, 1.847, 6.454], [0.947, 8.021, 9.391], [5.733, 1.923, 9.117], [1.566, 2.431, 11.628], [9.48, 2.924, 5.823], [9.494, 8.159, 6.394], [8.336, 3.964, 6.45], [3.703, 7.818, 13.491], [6.788, 7.422, 6.164], [3.173, 2.671, 11.595], [6.896, 2.183, 10.209], [4.628, 0.086, 12.862], [6.843, 3.628, 5.875], [3.747, 5.933, 10.861], [4.979, 6.965, 11.044], [3.4, 4.001, 12.544], [6.383, 6.257, 10.879], [7.884, 8.604, 18.296], [8.656, 5.58, 6.346], [8.707, 7.821, 10.921], [0.212, 9.227, 6.745], [0.473, 3.641, 11.466], [4.4, 2.756, 8.722], [10.008, 3.698, 12.746], [8.275, 7.118, 6.826], [8.937, 6.788, 9.72], [0.656, 8.721, 10.865], [4.267, 8.167, 5.383], [3.259, 9.254, 6.133], [3.869, 7.798, 8.501], [1.657, 8.867, 6.022], [5.261, 3.991, 6.136], [6.952, 1.082, 16.249], [8.623, 5.349, 10.343], [3.842, 7.681, 15.085], [4.216, 2.88, 5.511], [5.0, 7.454, 12.59], [7.531, 0.25, 12.411], [7.289, 4.978, 11.159], [3.611, 3.097, 10.086], [1.594, 2.156, 5.905], [10.28, 0.24, 6.258], [2.362, 7.375, 8.929], [4.764, 8.04, 9.847], [3.516, 9.42, 13.111], [8.092, 7.309, 8.446], [8.279, 1.673, 9.545], [3.974, 1.326, 12.037], [6.616, 3.75, 10.412], [3.715, 9.208, 7.704], [8.731, 4.068, 13.661], [9.831, 8.474, 13.219], [5.203, 6.975, 6.062], [7.533, 4.585, 12.695], [8.313, 3.641, 8.03], [8.819, 10.225, 11.554], [9.708, 8.849, 11.653], [0.012, 2.103, 8.056], [10.477, 6.739, 9.25], [4.516, 6.73, 7.502], [3.172, 1.799, 6.182], [5.078, 5.465, 5.436], [3.427, 1.845, 7.793], [1.286, 5.058, 11.426], [10.151, 3.404, 10.124], [3.462, 0.288, 5.626], [4.916, 3.97, 7.749], [6.049, 9.984, 12.318], [7.044, 1.654, 11.75], [9.313, 2.744, 8.924], [2.743, 5.425, 12.021], [0.502, 9.185, 8.364], [5.732, 0.265, 19.582], [4.251, 4.294, 23.804], [1.774, 2.539, 25.562], [4.583, 6.044, 25.616], [9.833, 2.537, 25.617], [1.774, 6.042, 25.563], [2.864, 7.462, 19.972], [1.19, 3.916, 21.509], [3.14, 9.541, 24.089], [7.023, 9.543, 25.561], [5.728, 7.79, 25.191], [0.477, 4.286, 25.192], [4.251, 0.792, 23.805], [1.723, 7.792, 23.603], [0.476, 7.788, 25.19], [8.277, 4.275, 17.259], [1.805, 4.459, 19.394], [0.479, 0.787, 25.192], [8.391, 9.54, 24.089], [0.401, 4.589, 16.436], [0.538, 1.456, 15.294], [9.503, 0.788, 23.804], [8.988, 1.353, 15.841], [6.973, 7.788, 23.604], [3.118, 9.069, 21.853], [1.774, 9.539, 25.562], [10.365, 2.659, 22.38], [7.025, 6.043, 25.563], [5.768, 5.349, 21.666], [9.841, 4.09, 20.104], [4.614, 3.645, 21.34], [3.067, 5.354, 21.44], [3.058, 10.094, 19.296], [1.449, 7.952, 21.372], [9.495, 6.061, 20.224], [3.14, 6.043, 24.089], [5.726, 0.79, 25.191], [4.582, 9.54, 25.616], [7.021, 2.539, 25.561], [3.138, 8.082, 16.848], [8.421, 3.054, 19.062], [9.834, 6.038, 25.614], [1.723, 4.29, 23.606], [9.634, 6.303, 18.198], [8.39, 2.537, 24.09], [8.39, 6.038, 24.089], [4.58, 2.544, 25.617], [6.04, 2.366, 21.698], [0.264, 10.224, 18.486], [8.557, 9.968, 21.984], [9.501, 4.286, 23.805], [0.527, 5.997, 21.575], [3.14, 2.543, 24.089], [6.973, 0.79, 23.605], [9.226, 7.331, 16.097], [5.725, 4.292, 25.193], [8.662, 8.755, 14.785], [6.971, 4.292, 23.606], [8.018, 6.543, 21.607], [1.723, 0.793, 23.604], [9.502, 7.789, 23.802], [9.995, 8.338, 17.834], [1.898, 1.721, 17.854], [0.97, 1.938, 20.286], [6.853, 0.563, 21.497], [3.289, 6.267, 17.75], [4.252, 7.792, 23.802], [9.833, 9.538, 25.616], [10.062, 0.862, 21.696], [4.655, 1.32, 17.518], [4.531, 8.921, 20.414], [8.534, 1.553, 20.499], [5.741, 3.367, 15.451], [4.132, 2.197, 19.776], [8.045, 0.108, 13.962], [1.245, 8.009, 17.065], [2.912, 2.792, 21.995], [6.481, 6.377, 17.227], [6.754, 8.606, 15.624], [9.245, 1.955, 17.674], [2.592, 6.684, 13.062], [3.292, 2.293, 15.434], [10.454, 7.895, 19.896], [6.448, 2.521, 18.778], [2.083, 1.258, 16.137], [7.454, 5.253, 19.717], [2.716, 10.113, 16.139], [0.934, 10.01, 20.983], [8.466, 2.798, 14.596], [5.241, 1.603, 18.947], [6.502, 8.051, 17.322], [5.054, 0.726, 14.322], [6.718, 6.119, 20.797], [9.408, 5.366, 16.487], [5.952, 7.313, 20.169], [8.95, 5.349, 14.647], [9.454, 9.855, 16.185], [4.85, 8.624, 17.96], [1.541, 0.505, 19.381], [5.404, 1.771, 15.78], [5.666, 9.56, 21.807], [3.136, 5.588, 19.436], [4.618, 4.651, 19.445]]}, "structure_after_r2SCAN": {"cell_angstrom": [10.5, 10.5, 31.0], "elements": "Si Si O O O O Si Si O Si Si Si O O Si O O O O O Si Si Si O Si Si O O Si Si O Si O O O O O Si Si O O O O O O O O O O O Si O Si O O O Si O O O Si O O O O O O O O Si Si O O O O O O O O Hf Hf O Hf Hf O O Hf O O Hf Hf O O O Hf O O O O O O O Hf O O Hf Hf Hf Hf O O Hf Hf O O O Hf Hf O O O O O O Hf O O Hf Hf O O O O Hf O O Hf O O O Hf O Hf O O O O O O O O O O O O O Mo O O O O P Mo O P Mo O O O O Mo Mo O Mo O", "tags": "0101000101110111110101010110000011101111000110111011010110100001100110101222221122222221122112121212111111122221122122211121221212122111112211111111111111111111111111111111111", "positions_angstrom": [[0.085, 1.847, 6.454], [0.948, 8.03, 9.402], [5.733, 1.923, 9.117], [1.563, 2.436, 11.608], [9.48, 2.924, 5.823], [9.494, 8.159, 6.394], [8.336, 3.964, 6.45], [3.618, 7.87, 13.452], [6.788, 7.422, 6.164], [3.165, 2.7, 11.577], [6.883, 2.21, 10.211], [4.563, 0.106, 12.844], [6.843, 3.628, 5.875], [3.737, 5.945, 10.871], [4.96, 6.983, 11.06], [3.382, 4.017, 12.542], [6.372, 6.288, 10.915], [7.771, 8.677, 18.291], [8.656, 5.58, 6.346], [8.706, 7.799, 10.939], [0.212, 9.227, 6.745], [0.467, 3.641, 11.458], [4.4, 2.756, 8.722], [10.015, 3.683, 12.748], [8.275, 7.118, 6.826], [8.939, 6.791, 9.718], [0.624, 8.736, 10.873], [4.267, 8.167, 5.383], [3.259, 9.254, 6.133], [3.869, 7.798, 8.501], [1.657, 8.867, 6.022], [5.261, 3.991, 6.136], [6.795, 1.255, 16.244], [8.602, 5.35, 10.312], [3.704, 7.86, 15.054], [4.216, 2.88, 5.511], [4.948, 7.474, 12.609], [7.471, 0.274, 12.394], [7.286, 5.01, 11.168], [3.613, 3.133, 10.075], [1.594, 2.156, 5.905], [10.28, 0.24, 6.258], [2.362, 7.375, 8.929], [4.754, 8.048, 9.852], [3.428, 9.445, 12.984], [8.092, 7.309, 8.446], [8.274, 1.695, 9.567], [3.969, 1.363, 12.014], [6.601, 3.773, 10.444], [3.715, 9.208, 7.704], [8.776, 4.154, 13.672], [9.755, 8.551, 13.242], [5.203, 6.975, 6.062], [7.579, 4.68, 12.71], [8.313, 3.641, 8.03], [8.74, 10.218, 11.535], [9.671, 8.866, 11.662], [0.012, 2.103, 8.056], [10.48, 6.747, 9.26], [4.516, 6.73, 7.502], [3.172, 1.799, 6.182], [5.078, 5.465, 5.436], [3.427, 1.845, 7.793], [1.276, 5.057, 11.41], [10.14, 3.419, 10.119], [3.462, 0.288, 5.626], [4.916, 3.97, 7.749], [5.992, 10.006, 12.324], [6.999, 1.679, 11.746], [9.313, 2.744, 8.924], [2.722, 5.436, 12.019], [0.502, 9.185, 8.364], [5.594, 0.651, 19.515], [4.002, 4.664, 23.783], [1.526, 2.909, 25.541], [4.334, 6.414, 25.595], [9.584, 2.907, 25.595], [1.526, 6.412, 25.542], [2.648, 7.838, 19.878], [0.948, 4.28, 21.506], [2.892, 9.911, 24.068], [6.774, 9.913, 25.539], [5.48, 8.16, 25.169], [0.228, 4.656, 25.17], [4.002, 1.162, 23.784], [1.474, 8.162, 23.582], [0.227, 8.158, 25.169], [8.261, 4.559, 17.227], [1.616, 4.761, 19.441], [0.23, 1.157, 25.171], [8.142, 9.91, 24.068], [0.463, 4.761, 16.547], [0.415, 1.633, 15.378], [9.254, 1.159, 23.783], [8.851, 1.508, 15.914], [6.725, 8.158, 23.582], [2.915, 9.394, 21.827], [1.526, 9.909, 25.541], [10.152, 3.012, 22.373], [6.776, 6.413, 25.542], [5.579, 5.726, 21.636], [9.62, 4.436, 20.128], [4.432, 4.013, 21.337], [2.849, 5.831, 21.452], [2.911, 10.497, 19.348], [1.275, 8.259, 21.345], [9.298, 6.414, 20.207], [2.891, 6.414, 24.068], [5.477, 1.16, 25.17], [4.334, 9.91, 25.595], [6.772, 2.909, 25.54], [2.983, 8.312, 16.798], [8.27, 3.362, 19.054], [9.585, 6.408, 25.593], [1.474, 4.661, 23.585], [9.697, 6.527, 18.2], [8.141, 2.907, 24.069], [8.142, 6.408, 24.068], [4.332, 2.914, 25.596], [5.856, 2.745, 21.673], [0.175, 10.477, 18.408], [8.347, 10.337, 21.966], [9.252, 4.656, 23.784], [0.29, 6.342, 21.575], [2.892, 2.913, 24.068], [6.724, 1.16, 23.584], [9.149, 7.477, 16.074], [5.477, 4.662, 25.171], [8.556, 8.881, 14.788], [6.722, 4.662, 23.585], [7.803, 6.922, 21.585], [1.474, 1.163, 23.583], [9.253, 8.159, 23.781], [9.886, 8.589, 17.819], [1.788, 2.056, 17.875], [0.716, 2.265, 20.25], [6.648, 0.924, 21.47], [3.071, 6.515, 17.732], [4.003, 8.162, 23.781], [9.584, 9.908, 25.594], [9.872, 1.209, 21.706], [4.509, 1.72, 17.463], [4.329, 9.275, 20.378], [8.342, 1.912, 20.505], [5.673, 3.43, 15.115], [3.992, 2.581, 19.736], [7.958, 0.205, 13.948], [1.09, 8.25, 16.956], [2.702, 3.192, 21.956], [6.174, 6.554, 17.268], [6.652, 8.711, 15.64], [9.07, 2.171, 17.717], [2.543, 6.7, 13.045], [3.181, 2.468, 15.34], [10.269, 8.24, 19.889], [6.298, 2.915, 18.724], [1.979, 1.517, 16.191], [7.269, 5.635, 19.678], [2.6, 10.369, 16.217], [0.752, 10.338, 20.974], [8.418, 2.928, 14.628], [5.094, 1.992, 18.896], [6.327, 8.219, 17.345], [4.9, 0.697, 14.346], [6.527, 6.489, 20.759], [9.482, 5.57, 16.488], [5.757, 7.667, 20.107], [9.12, 5.425, 14.628], [9.293, 10.014, 16.2], [4.68, 8.906, 17.898], [1.343, 0.82, 19.399], [5.261, 1.919, 15.672], [5.457, 9.929, 21.758], [2.923, 5.926, 19.445], [4.425, 5.028, 19.473]]}, "run_times": ["melt and quench of 2 cells with the learned potential PET-MAD, 64 runs (175 atoms): 2,249 to 5,786 s each on 4 vCPUs (AMD EPYC, Intel Xeon).", "r²SCAN relaxation, 127 runs (175 atoms): 171 to 1,363 s each on 16 vCPUs (AMD EPYC, Intel Xeon).", "HSE06 single point, 3 runs (175 atoms): 626 to 751 s each on 16 vCPUs (AMD EPYC).", "r²SCAN relaxation (175 atoms): 1,046 s on 16 vCPUs (Intel Xeon)."]}